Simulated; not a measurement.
{"formula": "MgIn2O4", "space_group": "Imma", "property": "orbital make-up of the electronic states", "method": {"name": "r²SCAN, with Löwdin's projections of the states", "program": "our DFT code", "known_error": "In our tests on 61 crystals, our DFT code and VASP agreed within 0.05 eV on a centre and 1 point on a share nine times in ten, but another choice of orbitals often changes a share by 10 to 60% of itself, and typically moves a centre by 0.1 eV, or by 0.3 for an early metal's d and 0.7 for a metal's p."}, "notes": ["Our DFT code projects the states on free atoms' orbitals, made orthogonal by Löwdin's method, and our own script averages over energy, so counts and shares are approximate.", "A shell's centre is the mean energy of the middle 80% of its filled states, over all its element's atoms, and its marks are the means around their 10% and 90% points. Its count includes its share of the bonds, so a formally empty shell has one too.", "What a shell has below the lowest energy that is counted, as in the 2s bands of N, O and F, is left out, so its count can be short.", "Energies are from the valence-band top, and states are counted down to −12 eV, or −17 for In 5s. A shell may have gaps between its marks, so its centre is a mean and needn't be a level. Weight in a distant band can pull a mark far out, and the centre too.", "The shares of the highest filled and the lowest empty state are means over any states that are degenerate with them. Those within 0.3 eV can differ, since a flatter band nearby can outweigh that state.", "The rest of the states lies in shells that aren't named, such as most elements' outer s, or in no orbital, as between the atoms. At the lowest empty state it is so large that the named shells are a poor description. Most metals' empty p shells aren't projected on, so their neighbours' counts and shares take in part of that weight.", "These states are calculated without spin–orbit coupling, which would split In 5p.", "The remaining notes are on the crystal's structure and ground state.", "The gap of an oxide of Zn, Cd, In or tetravalent Sn in r²SCAN is often half the real one."], "structure": {"cell": {"a": 6.241, "b": 6.357, "c": 8.847}, "sites": [["Mg", "4c", 0.25, 0.25, 0.25], ["In", "4a", 0, 0, 0], ["In", "4e", 0, 0.25, 0.6308], ["O", "8h", 0, 0.0241, 0.2428], ["O", "8i", 0.2358, 0.25, 0.0119]], "relaxed_in": "r²SCAN", "starting_structure": "a calculated one from the Materials Project"}, "values": {"filled_shells": {"In 5s": {"electrons_per_atom": 0.6, "centre_eV": -4.45, "lower_mark_eV": -5.3, "upper_mark_eV": -2.9}, "In 5p": {"electrons_per_atom": 0.7, "centre_eV": -2.72, "lower_mark_eV": -4.4, "upper_mark_eV": -1.2}, "O 2p": {"electrons_per_atom": 5.1, "centre_eV": -1.79, "lower_mark_eV": -4.1, "upper_mark_eV": -0.4}}, "shares_within_0.3_eV_of_the_valence_band_top_percent": {"O 2p": 95, "the rest": 4}, "shares_within_0.3_eV_of_the_conduction_band_bottom_percent": {"In 5s": 47, "O 2p": 13, "In 5p": 2, "the rest": 38}, "shares_of_the_highest_filled_state_percent": {"O 2p": 95, "the rest": 4}, "shares_of_the_lowest_empty_state_percent": {"In 5s": 51, "O 2p": 8, "the rest": 41}}, "ground_state": {"method": "r²SCAN", "program": "our DFT code", "energy_above_hull_meV_per_atom": 33, "magnetic_order": "none"}, "run_times": {"this_property": ["Our DFT code, r²SCAN single point with density of states (14 atoms, 5×5×5 k-mesh, 11×11×11 k-mesh for the density of states): 16 s on 16 vCPUs (AMD EPYC)."]}}